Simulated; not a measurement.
{"material": "Cu(111) on Nb-ended NbB₂(0001) (aluminium diboride structure)", "family": "metal films on borides", "design": {"metal": "Cu(111)", "substrate": "NbB2(0001):Nb"}, "interface": "Cu(111) on Nb-ended NbB₂(0001) (aluminium diboride structure)", "metal_structure": "fcc", "model": "A clean film on a clean face, at 0 K. It is strained to a common cell with at least six of its atoms to a layer, and never to a smaller one or a multiple of that, even where the two lattices match, so it usually meets the face at many different sites. The work of adhesion is the work to part them, or twice the metal's surface energy if that is less. The contact angle follows from it by the Young–Dupré equation.", "method": "r²SCAN+rVV10 with PAW at 450 eV, in the DFT code. The learned potential PET-MAD searched for the face's reconstruction and the film's placing, and DFT relaxed the lowest that it found, with the ceramic's lower half held and the film's outer layers rigid. There is no dipole correction. Each material's crystal and surface energy, and an insulator's band edges, were calculated once beforehand, and aren't among this design's timed runs.", "check_against_measurements": {"summary": "The work of adhesion was compared with published wetting, mostly read at second hand (Samsonov 1973, Passerone 2006 and 2007, and others). Nearly all is of liquid drops, whose works were divided by 0.78, the median ratio of the liquids' measured tensions to the calculated surface energies. On 18 pairs, changes were 1.21 J/m² off, against 1.36 for predicting none. All 18 were calculated to wet fully, though 13 were measured at over 90°, perhaps on oxidised faces. Each value is then twice the metal's surface energy, whatever the substrate. With one disputed pair, Cu on TiB₂, the method is no better than predicting no change. The height is unchecked. Those pairs are all on TiB₂, ZrB₂ and HfB₂, so the other borides are unchecked, as are films of Sb, Bi and compounds.", "properties": {"work of adhesion": {"bar": "missed, with an error in a change of 1.21 J/m² where at most 0.45 was allowed, and 55% of signs right where 80% were needed", "least_change_taken_as_resolved": "1.3 J/m²"}}}, "work_of_adhesion_J_per_m2": 3.71, "work_to_part_J_per_m2": 4.28, "work_to_part_before_sides_relax_J_per_m2": 4.63, "work_to_part_by_PET_MAD_J_per_m2": 3.61, "given_back_as_sides_relax_J_per_m2": {"film": 0.31, "ceramic": 0.04}, "contact_angle_degrees": 0, "metal_surface_energy_J_per_m2": 1.85, "ceramic_surface_energy_mean_of_both_faces_J_per_m2": 3.32, "first_layer_above_highest_ceramic_atom_angstrom": 2.16, "first_layer_to_nearest_ceramic_atom": {"Cu–B": {"least_angstrom": 3.73, "mean_angstrom": 3.82, "film_atoms": 13, "film_atoms_near_the_least": 12, "near_means_within_angstrom": 0.35}, "Cu–Nb": {"least_angstrom": 2.45, "mean_angstrom": 2.61, "film_atoms": 13, "film_atoms_near_the_least": 13, "near_means_within_angstrom": 0.35}}, "in_the_top_angstrom_of_a_cell_of_the_bare_face": "1 Nb", "area_angstrom2": 74.9, "film_principal_strains": [0.0243, 0.0243], "angle_as_laid_between_film_shortest_in_plane_bond_and_face_shortest_repeat_degrees": 13.9, "k_mesh": [3, 3, 1], "structure_relaxed_by_PET_MAD": {"cell_angstrom": [[9.299, 0.0, 0.0], [-4.65, 8.053, 0.0], [0.0, 0.0, 27.612]], "elements": ["B", "B", "B", "B", "B", "B", "B", "B", "B", "B", "B", "B", "B", "B", "B", "B", "B", "B", "Nb", "Nb", "Nb", "Nb", "Nb", "Nb", "Nb", "Nb", "Nb", "B", "B", "B", "B", "B", "B", "B", "B", "B", "B", "B", "B", "B", "B", "B", "B", "B", "B", "Nb", "Nb", "Nb", "Nb", "Nb", "Nb", "Nb", "Nb", "Nb", "B", "B", "B", "B", "B", "B", "B", "B", "B", "B", "B", "B", "B", "B", "B", "B", "B", "B", "Nb", "Nb", "Nb", "Nb", "Nb", "Nb", "Nb", "Nb", "Nb", "Cu", "Cu", "Cu", "Cu", "Cu", "Cu", "Cu", "Cu", "Cu", "Cu", "Cu", "Cu", "Cu", "Cu", "Cu", "Cu", "Cu", "Cu", "Cu", "Cu", "Cu", "Cu", "Cu", "Cu", "Cu", "Cu", "Cu", "Cu", "Cu", "Cu", "Cu", "Cu", "Cu", "Cu", "Cu", "Cu", "Cu", "Cu", "Cu", "Cu", "Cu", "Cu", "Cu", "Cu", "Cu", "Cu", "Cu", "Cu", "Cu", "Cu", "Cu", "Cu"], "positions_angstrom": [[-0.0, 1.789, 5.5], [-1.55, 4.474, 5.5], [-3.1, 7.158, 5.5], [3.1, 1.789, 5.5], [1.55, 4.474, 5.5], [-0.0, 7.158, 5.5], [6.199, 1.789, 5.5], [4.649, 4.474, 5.5], [3.1, 7.158, 5.5], [1.55, 0.894, 5.5], [0.0, 3.579, 5.5], [-1.55, 6.263, 5.5], [4.65, 0.894, 5.5], [3.1, 3.579, 5.5], [1.55, 6.263, 5.5], [7.749, 0.894, 5.5], [6.2, 3.579, 5.5], [4.65, 6.263, 5.5], [4.65, 8.053, 7.157], [7.749, 2.684, 7.157], [6.199, 5.368, 7.157], [-1.55, 8.053, 7.157], [1.55, 2.684, 7.157], [-0.0, 5.368, 7.157], [1.55, 8.053, 7.157], [4.65, 2.684, 7.157], [3.1, 5.368, 7.157], [0.0, 1.79, 8.788], [-1.55, 4.474, 8.788], [-3.1, 7.158, 8.788], [3.1, 1.79, 8.788], [1.55, 4.474, 8.788], [-0.0, 7.158, 8.788], [6.199, 1.79, 8.788], [4.65, 4.474, 8.788], [3.1, 7.158, 8.788], [1.55, 0.895, 8.788], [0.0, 3.579, 8.788], [-1.55, 6.264, 8.788], [4.65, 0.895, 8.788], [3.1, 3.579, 8.788], [1.55, 6.264, 8.788], [7.749, 0.895, 8.788], [6.2, 3.579, 8.788], [4.65, 6.264, 8.788], [0.002, 0.001, 10.464], [-1.549, 2.691, 10.468], [-3.094, 5.373, 10.468], [3.106, -0.0, 10.467], [1.547, 2.688, 10.468], [0.002, 5.37, 10.482], [6.202, -0.003, 10.468], [4.651, 2.686, 10.464], [3.098, 5.367, 10.468], [-0.007, 1.793, 12.147], [-1.551, 4.482, 12.163], [-3.092, 7.164, 12.146], [3.102, 1.789, 12.13], [1.545, 4.467, 12.165], [0.01, 7.157, 12.164], [6.201, 1.791, 12.13], [4.65, 4.473, 12.129], [3.102, 7.149, 12.147], [1.55, 0.895, 12.13], [-0.008, 3.582, 12.165], [-1.542, 6.272, 12.162], [4.66, 0.892, 12.148], [3.093, 3.575, 12.148], [1.555, 6.256, 12.166], [7.752, 0.895, 12.131], [6.201, 3.589, 12.147], [4.652, 6.265, 12.13], [-4.646, 8.052, 13.67], [-1.581, 2.668, 13.696], [-3.126, 5.392, 13.688], [-1.545, 8.091, 13.694], [1.546, 2.644, 13.69], [0.001, 5.372, 13.734], [1.591, 8.069, 13.69], [4.652, 2.685, 13.665], [3.136, 5.346, 13.696], [4.373, 10.914, 15.943], [6.652, 11.915, 15.921], [4.664, 13.398, 16.257], [2.651, 14.904, 15.942], [5.858, 8.949, 15.896], [9.1, 12.203, 15.899], [6.961, 14.412, 15.944], [4.96, 15.87, 15.921], [8.135, 9.799, 15.894], [2.366, 12.438, 15.92], [9.501, 14.602, 15.892], [12.576, 8.622, 15.897], [10.694, 10.161, 15.894], [4.333, 9.456, 18.004], [6.794, 10.148, 17.974], [5.074, 11.93, 18.098], [3.186, 13.781, 18.095], [1.415, 15.663, 18.002], [9.314, 10.718, 17.975], [7.594, 12.656, 18.018], [5.73, 14.49, 18.097], [8.494, 8.259, 18.016], [11.853, 11.237, 18.01], [10.08, 13.186, 17.974], [8.248, 15.087, 18.004], [11.066, 8.819, 17.972], [4.664, 8.034, 20.056], [7.167, 8.654, 20.056], [5.379, 10.512, 20.056], [3.591, 12.371, 20.056], [1.802, 14.229, 20.056], [9.671, 9.273, 20.056], [7.883, 11.132, 20.056], [6.094, 12.99, 20.056], [4.306, 14.849, 20.056], [12.175, 9.893, 20.056], [10.386, 11.751, 20.056], [8.598, 13.61, 20.056], [6.81, 15.468, 20.056], [3.948, 10.925, 22.112], [6.452, 11.545, 22.112], [4.664, 13.403, 22.112], [2.876, 15.262, 22.112], [5.737, 9.067, 22.112], [8.956, 12.164, 22.112], [7.167, 14.023, 22.112], [5.379, 15.881, 22.112], [8.24, 9.686, 22.112], [2.16, 12.784, 22.112], [9.671, 14.642, 22.112], [12.532, 8.447, 22.112], [10.744, 10.306, 22.112]]}, "structure_relaxed_by_DFT": {"cell_angstrom": [[9.299, 0.0, 0.0], [-4.65, 8.053, 0.0], [0.0, 0.0, 27.612]], "elements": ["B", "B", "B", "B", "B", "B", "B", "B", "B", "B", "B", "B", "B", "B", "B", "B", "B", "B", "Nb", "Nb", "Nb", "Nb", "Nb", "Nb", "Nb", "Nb", "Nb", "B", "B", "B", "B", "B", "B", "B", "B", "B", "B", "B", "B", "B", "B", "B", "B", "B", "B", "Nb", "Nb", "Nb", "Nb", "Nb", "Nb", "Nb", "Nb", "Nb", "B", "B", "B", "B", "B", "B", "B", "B", "B", "B", "B", "B", "B", "B", "B", "B", "B", "B", "Nb", "Nb", "Nb", "Nb", "Nb", "Nb", "Nb", "Nb", "Nb", "Cu", "Cu", "Cu", "Cu", "Cu", "Cu", "Cu", "Cu", "Cu", "Cu", "Cu", "Cu", "Cu", "Cu", "Cu", "Cu", "Cu", "Cu", "Cu", "Cu", "Cu", "Cu", "Cu", "Cu", "Cu", "Cu", "Cu", "Cu", "Cu", "Cu", "Cu", "Cu", "Cu", "Cu", "Cu", "Cu", "Cu", "Cu", "Cu", "Cu", "Cu", "Cu", "Cu", "Cu", "Cu", "Cu", "Cu", "Cu", "Cu", "Cu", "Cu", "Cu"], "positions_angstrom": [[-0.0, 1.789, 5.5], [-1.55, 4.474, 5.5], [-3.1, 7.158, 5.5], [3.1, 1.789, 5.5], [1.55, 4.474, 5.5], [-0.0, 7.158, 5.5], [6.199, 1.789, 5.5], [4.649, 4.474, 5.5], [3.1, 7.158, 5.5], [1.55, 0.894, 5.5], [0.0, 3.579, 5.5], [-1.55, 6.263, 5.5], [4.65, 0.894, 5.5], [3.1, 3.579, 5.5], [1.55, 6.263, 5.5], [7.749, 0.894, 5.5], [6.2, 3.579, 5.5], [4.65, 6.263, 5.5], [4.65, 8.053, 7.157], [7.749, 2.684, 7.157], [6.199, 5.368, 7.157], [-1.55, 8.053, 7.157], [1.55, 2.684, 7.157], [0.0, 5.368, 7.157], [1.55, 8.053, 7.157], [4.65, 2.684, 7.157], [3.1, 5.368, 7.157], [0.0, 1.79, 8.788], [-1.55, 4.474, 8.788], [-3.1, 7.158, 8.788], [3.1, 1.79, 8.788], [1.55, 4.474, 8.788], [0.0, 7.158, 8.788], [6.199, 1.79, 8.788], [4.65, 4.474, 8.788], [3.1, 7.158, 8.788], [1.55, 0.895, 8.788], [0.0, 3.579, 8.788], [-1.55, 6.264, 8.788], [4.65, 0.895, 8.788], [3.1, 3.579, 8.788], [1.55, 6.264, 8.788], [7.749, 0.895, 8.788], [6.2, 3.579, 8.788], [4.65, 6.264, 8.788], [-0.0, -0.002, 10.432], [-1.55, 2.687, 10.436], [-3.098, 5.37, 10.436], [3.102, -0.003, 10.436], [1.546, 2.684, 10.436], [-0.0, 5.367, 10.442], [6.2, -0.005, 10.436], [4.649, 2.683, 10.43], [3.096, 5.365, 10.436], [-0.005, 1.793, 12.102], [-1.548, 4.477, 12.125], [-3.093, 7.158, 12.103], [3.098, 1.787, 12.087], [1.544, 4.472, 12.126], [0.003, 7.152, 12.124], [6.2, 1.787, 12.087], [4.649, 4.473, 12.086], [3.097, 7.149, 12.103], [1.551, 0.89, 12.088], [-0.004, 3.582, 12.125], [-1.545, 6.262, 12.124], [4.655, 0.886, 12.102], [3.09, 3.576, 12.102], [1.548, 6.256, 12.125], [7.751, 0.895, 12.088], [6.202, 3.585, 12.101], [4.647, 6.262, 12.089], [-4.65, 8.051, 13.624], [-1.581, 2.661, 13.646], [-3.136, 5.384, 13.641], [-1.552, 8.087, 13.646], [1.552, 2.64, 13.642], [-0.002, 5.37, 13.697], [1.584, 8.073, 13.641], [4.649, 2.682, 13.609], [3.134, 5.349, 13.647], [4.409, 10.908, 15.86], [6.658, 11.942, 15.841], [4.661, 13.399, 16.147], [2.62, 14.868, 15.858], [5.873, 8.924, 15.818], [9.119, 12.204, 15.806], [6.943, 14.446, 15.862], [4.922, 15.863, 15.837], [8.126, 9.823, 15.806], [2.388, 12.41, 15.837], [9.467, 14.606, 15.818], [12.58, 8.65, 15.819], [10.673, 10.149, 15.804], [4.34, 9.461, 17.891], [6.784, 10.173, 17.851], [5.073, 11.949, 17.98], [3.196, 13.776, 17.978], [1.407, 15.656, 17.89], [9.31, 10.724, 17.87], [7.606, 12.678, 17.897], [5.712, 14.49, 17.979], [8.47, 8.27, 17.896], [11.855, 11.219, 17.894], [10.099, 13.186, 17.851], [8.236, 15.101, 17.891], [11.046, 8.808, 17.851], [4.663, 8.037, 19.913], [7.167, 8.656, 19.913], [5.378, 10.515, 19.913], [3.59, 12.373, 19.913], [1.802, 14.232, 19.913], [9.67, 9.276, 19.913], [7.882, 11.134, 19.913], [6.094, 12.993, 19.913], [4.306, 14.851, 19.913], [12.174, 9.895, 19.913], [10.386, 11.754, 19.913], [8.597, 13.612, 19.913], [6.809, 15.471, 19.913], [3.948, 10.928, 21.969], [6.452, 11.547, 21.969], [4.663, 13.406, 21.969], [2.875, 15.264, 21.969], [5.736, 9.069, 21.969], [8.955, 12.167, 21.969], [7.167, 14.025, 21.969], [5.378, 15.884, 21.969], [8.24, 9.689, 21.969], [2.16, 12.786, 21.969], [9.67, 14.645, 21.969], [12.532, 8.45, 21.969], [10.743, 10.308, 21.969]]}, "work_of_adhesion_is_capped": "The calculated work to part is larger than the metal's own work of cohesion, so the work of adhesion is the latter. The work to part is the interface's, and a margin of under about 0.1 J/m² doesn't settle which would break first.", "run_times": ["search of a film's placings with PET-MAD (133 atoms): 85 s on 16 vCPUs (AMD EPYC).", "r²SCAN+rVV10 relaxation of a slab, 5 runs (52 to 133 atoms): 30 to 285 s each on 16 vCPUs (AMD EPYC, Intel Xeon)."]}